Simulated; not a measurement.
{"formula": "TaFeCoSn", "space_group": "F-43m", "property": "orbital make-up of the electronic states", "method": {"name": "r²SCAN, with Löwdin's projections of the states", "program": "our DFT code", "known_error": "In our tests on 61 crystals, our DFT code and VASP agreed within 0.05 eV on a centre and 1 point on a share nine times in ten, but another choice of orbitals often changes a share by 10 to 60% of itself, and typically moves a centre by 0.1 eV, or by 0.3 for an early metal's d and 0.7 for a metal's p."}, "notes": ["Our DFT code projects the states on free atoms' orbitals, made orthogonal by Löwdin's method, and our own script averages over energy, so counts and shares are approximate.", "A shell's centre is the mean energy of the middle 80% of its filled states, over all its element's atoms, and its marks are the means around their 10% and 90% points. Its count includes its share of the bonds, so a formally empty shell has one too.", "Energies are from the Fermi level, and states are counted down to −12 eV, or −17 for Ta 5d, Sn 5s and Sn 5p. A shell may have gaps between its marks, so its centre is a mean and needn't be a level. Weight in a distant band can pull a mark far out, and the centre too.", "Densities of states are of both spins, and are converged to about 5%, except beside narrow peaks and in dips. Those at the Fermi level are averaged over about 0.1 eV, so beside a steep edge they take in its tail.", "The rest of the states lies in shells that aren't named, such as most elements' outer s, or in no orbital, as between the atoms. Most metals' empty p shells aren't projected on, so their neighbours' counts and shares take in part of that weight.", "These states are calculated without spin–orbit coupling, which would split Sn 5p and Ta 5d.", "The remaining notes are on the crystal's structure and ground state.", "r²SCAN puts the magnetic metals Cr, Fe and Co too low in energy beside many of their compounds, so one that has been made can seem unstable, most of all where that element is among its competing phases. r²SCAN puts grey tin, the reference for Sn, about 0.1 eV per atom too far below white tin, the metal (against the real difference in Mehl et al., arXiv:2010.07168). So a metal's formation energy can be about 0.1 eV too high for each Sn atom, as our fit to measured intermetallics also finds, with a wide scatter. That changes its energy above the hull only where elemental Sn is a competing phase.", "r²SCAN can give a metal moments that are too large, or that the real one lacks, and can choose the wrong order."], "structure": {"cell": {"a": 6.125}, "sites": [["Ta", "4a", 0, 0, 0], ["Fe", "4c", 0.25, 0.25, 0.25], ["Co", "4d", 0.75, 0.75, 0.75], ["Sn", "4b", 0.5, 0.5, 0.5]], "relaxed_in": "r²SCAN", "starting_structure": "a calculated one from the Open Quantum Materials Database"}, "values": {"filled_shells": {"Ta 5d": {"electrons_per_atom": 4.1, "centre_eV": -2.91, "lower_mark_eV": -5.9, "upper_mark_eV": -1.0}, "Fe 3d": {"electrons_per_atom": 7.0, "centre_eV": -1.66, "lower_mark_eV": -3.7, "upper_mark_eV": -0.5}, "Co 3d": {"electrons_per_atom": 7.9, "centre_eV": -2.11, "lower_mark_eV": -3.8, "upper_mark_eV": -0.6}, "Sn 5s": {"electrons_per_atom": 1.3, "centre_eV": -9.06, "lower_mark_eV": -10.4, "upper_mark_eV": -5.4}, "Sn 5p": {"electrons_per_atom": 3.1, "centre_eV": -4.28, "lower_mark_eV": -6.4, "upper_mark_eV": -1.6}}, "states_at_the_fermi_level_per_eV_per_atom": 0.24, "mean_states_per_eV_per_atom_in_ranges_from_the_fermi_level": {"−1.5 to 0 eV": 1.21, "−0.3 to 0 eV": 0.54, "0 to 0.3 eV": 0.16, "0 to 1.5 eV": 0.33}, "shares_at_the_fermi_level_percent": {"Ta 5d": 32, "Fe 3d": 29, "Co 3d": 24, "Sn 5p": 8, "the rest": 7}, "states_at_the_fermi_level_per_eV_per_atom_of_its_element": {"Ta 5d": 0.3, "Fe 3d": 0.28, "Co 3d": 0.23, "Sn 5s": 0.004, "Sn 5p": 0.078}}, "ground_state": {"method": "r²SCAN", "program": "our DFT code", "energy_above_hull_meV_per_atom": 114, "magnetic_order": "ferromagnetic"}, "notes_on_the_results": {"notes": ["Within 1.5 eV of the Fermi level the density of states, per eV and atom and averaged over about 0.1 eV, is highest (1.84) at −1.45 eV. It stays above half of that from −1.88 to −0.28 eV, which reaches beyond those 1.5 eV. Within 1.5 eV of the Fermi level it is lowest (0.11) at +0.40 eV."]}, "run_times": {"this_property": ["Our DFT code, r²SCAN single point with density of states (4 atoms, 10×10×10 k-mesh, 19×19×19 k-mesh for the density of states, spin-polarised): 97 s on 4 vCPUs (Intel Xeon)."]}}